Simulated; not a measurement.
{"material": "perovskite CaTiO₃ with 6 Pb for Ca in 8 formula units, with its cations in a quasi-random order, stress-free", "wanted": "its permittivity, soft modes and gap, as a capacitor's dielectric", "series": ["perovskite ATiO₃ with 6 Pb for A in 8 formula units, with its cations in a quasi-random order, stress-free: A changes", "perovskite CaTiO₃ with n times 1 Pb for Ca, with its cations in a quasi-random order, stress-free: the share changes"], "method": "Plane-wave PAW DFT in VASP 6.6.1 (a patched build, r10), at 0 K and without spin, in a neutral periodic cell, Ca₂Pb₆Ti₈O₂₄. It has a cutoff of 600 eV, mostly the GW potentials, a correction for Pulay stress, and 8 k-points, moved a quarter of a step off Γ. Its cations' order is the one in that cell whose pair correlations are nearest to a random alloy's. The learned potential PET-MAD searched for distortions from 34 shaken starts, and PBEsol relaxed its lowest 2 minima and went on from the lowest. As the cell repeats, its remaining Ca atoms form endless rows of sites under 4 Å apart. Each functional relaxed the atoms and the lattice itself, and went on downhill wherever a vibration at Γ was unstable, alone or with a strain, whose stiffness was taken from the learned potential. So only distortions with this cell's period were tried. Force constants are by central differences: along all 117 directions in PBEsol, and along the soft and polar ones (22 in r²SCAN+rVV10 and 25 in the LDA) in the others, with PBEsol's between the rest. Optical permittivities and Born charges are by perturbation theory, which VASP doesn't have for meta-GGAs. So each permittivity that is labelled r²SCAN+rVV10 has that functional's structure and forces, but PBEsol's optical part and Born charges on that structure. For fields of 1 MV/cm, the atoms are relaxed at fixed strain under the field's forces on their zero-field Born charges, with the symmetry that the field leaves. Gaps are on a finer mesh through Γ. A hybrid's is for the r²SCAN+rVV10 structure, as PBEsol's gap there plus the hybrid's change from it on a coarse mesh. The dielectric-dependent hybrid is PBE0 with its share of exact exchange set to 1 over PBEsol's mean optical permittivity there.", "definitions": "Permittivities are relative and at fixed strain, for one domain with classical ions at 0 K, and have no part from moving walls, hopping defects or carriers. a, b and c are the conventional axes of the ideal perovskite structure, as this cell deforms them. Where it shears them, values along a, b and c are along the three perpendicular directions that lie nearest to them. A mean is a third of the trace. A numerical range is for every force constant being 0.1 eV/Å² stiffer or softer, and a permittivity is given as over a value where a direction that carries a dipole is too flat to resolve. The permittivity between two fields is the change in electric displacement over the change in field, each applied to the relaxed cell. An axis's soft mode is the lowest transverse vibration that gives at least a tenth of the ions' permittivity along it, or else the one that gives most. Where several give about a tenth, a slight change in the forces can change which that is. A negative frequency is an imaginary one. A polar distortion is one that allows a polarisation which the ions on their ideal sites wouldn't, and may be only a dopant's off-centring. Shifts are from the nearest ideal sites, less the anions' mean shift. Their polarisation has no part from the electrons, and includes that of the atoms that move around a dopant or vacancy, which isn't ferroelectricity. Space groups hold within 0.012 Å, and coordinations are Hoppe's effective ones. A cell's framework is the bonds of the cations on Ti's sites, up to 1.3 times each one's mean length. The cell counts as its phase while it keeps most of the ideal framework's bonds, gains few others, and keeps roughly its shape, so it may be tilted, distorted, or rebuilt around a dopant.", "known_errors": ["Against measurements, where the first method is judged by marks that were set beforehand. In these checks alone, a cell with any polar distortion counts as having a 1/ε of 0, since none of the measured crystals is ferroelectric.", "1/ε of titanates and KTaO₃ at room temperature, in r²SCAN+rVV10, PBEsol and the LDA: 5 values are off by a mean 46%, 61% and 32%, or with signs −43%, −61% and −12% (mark 20%). That misses. Scored again afterwards, with each polar cell's own permittivity: 5 values are off by a mean 36%, 42% and 32%, or with signs −33%, −41% and −12%.", "1/ε of rutile, titanates and BaZrO₃ under 50 K, in r²SCAN+rVV10, PBEsol and the LDA: 6 values are off by a mean 32%, 49% and 31%, or with signs −27%, −49% and −2.7% (mark 20%). That misses.", "1/ε between undoped oxides or their axes, in r²SCAN+rVV10, PBEsol and the LDA: 20 changes are off by 23%, 24% and 26% of their mean size (mark 50%); the sign is right in 20, 20 and 20 of 20 (mark 80%). That passes. Scored again afterwards, with each polar cell's own permittivity: 20 changes are off by 24%, 26% and 26% of their mean size; the sign is right in 20, 19 and 20 of 20.", "1/ε with doping or alloying, in rutile, perovskites and MgO, where Al in rutile has only a sign, in r²SCAN+rVV10, PBEsol and the LDA: 7 changes are off by 132%, 122% and 136% of their mean size (mark 50%); the sign is right in 8, 5 and 7 of 10 (mark 80%). That misses. Scored again afterwards, with each polar cell's own permittivity: 7 changes are off by 62%, 72% and 63% of their mean size; the sign is right in 8, 6 and 7 of 10.", "Whether a crystal, alloy or strained film is ferroelectric when cold, in r²SCAN+rVV10, PBEsol and the LDA: it's right in 17, 15 and 17 of 19 (mark 80%). That passes.", "SrTiO₃'s permittivity between ±1 MV/cm at room temperature, from a fit that is probably extrapolated, and which of two directions in rutile a field lowers more, in r²SCAN+rVV10, PBEsol and the LDA: 1 value is off by 39%, 54% and 17%, or with signs 39%, 54% and 17% (mark 30%); the sign is right in 1, 1 and 1 of 1 (mark 100%). That misses.", "Undoped oxides' soft modes at room temperature, in r²SCAN+rVV10, PBEsol and the LDA: 11 values are off by a mean 17%, 27% and 15%, or with signs −14%, −27% and −9% (mark 15%). That misses.", "Undoped oxides' lattice constants at room temperature, in r²SCAN+rVV10, PBEsol and the LDA: 12 values are off by a mean 0.2%, 0.3% and 1.2%, or with signs −0.2%, −0.3% and −1.2% (mark 0.5%). That passes.", "Undoped oxides' optical permittivity, which for the first method is PBEsol's on its structure, in r²SCAN+rVV10, PBEsol and the LDA: 7 values are off by a mean 15%, 16% and 15%, or with signs 15%, 16% and 15% (mark 10%). That misses.", "Undoped oxides' gaps, mostly optical ones, in HSE06, the dielectric-dependent hybrid, r²SCAN+rVV10, PBEsol and the LDA: 18 values are off by a mean 8%, 6%, 29%, 42% and 40%, or with signs −2.6%, 3.0%, −29%, −42% and −40% (mark 10%); 11 changes are off by 38%, 20%, 38%, 48% and 43% of their mean size (mark 50%); the sign is right in 10, 11, 10, 9 and 10 of 11 (mark 80%). That passes.", "Undoped CaTiO₃'s permittivity in r²SCAN+rVV10 is about 290 to 590 along its axes, against a measured 170 at room temperature (quoted by Železný and others).", "A ferroelectric cell's permittivity is that of one frozen domain. So a dopant or strain that makes it more polar can lower it here, and yet raise it at room temperature, by bringing the Curie point nearer. No such permittivity has a check against measurements.", "A finer k-mesh moved a soft mode's force constant by up to 0.1 eV/Å² in rutile, anatase and SrTiO₃, which is about 3% of a permittivity of 100, and 30% of one of 1,000. Equivalent axes can differ by as much. Four cases were repeated whole on finer meshes, which moved their gaps by under 1%.", "In the first 63 repeats in Quantum ESPRESSO, with other potentials, PBEsol's 1/ε differed by a median 3%. Soft crystals differed more: KTaO₃'s permittivity was about 330 here and 2,500 there, and BaO's 109 and 75.", "A doped cell is one arrangement, and not an average over them. So the arrangement, and the cell's shape, can decide the sign of a change, and of a trend with the share.", "The learned potential slightly favours polar forms. Of the first 135 cells that were searched again from another seed, two ended lower, by 1 and 4 meV per formula unit. "], "doubts": ["Some of these results are doubtful; see the notes after them."], "static_permittivity_along_a_b_c": {"r²SCAN+rVV10": [20.4, 58.0, 58.7], "PBEsol": [18.7, 50.1, 49.1], "LDA": [28.7, 94.1, 99.4]}, "mean_static_permittivity": {"r²SCAN+rVV10": 45.7, "PBEsol": 39.3, "LDA": 74.1}, "optical_permittivity_along_a_b_c": {"PBEsol on the r²SCAN+rVV10 structure": [6.09, 6.64, 6.7], "PBEsol": [5.95, 6.46, 6.51], "LDA": [6.5, 7.05, 7.11]}, "along b (the most polarisable axis in PBEsol)": {"static_permittivity's_numerical_range": {"r²SCAN+rVV10": [56.4, 59.7], "PBEsol": [48.9, 51.5], "LDA": [90.0, 98.5]}, "permittivity_between_fields_of_±1_MV_per_cm": {"r²SCAN+rVV10": 57.8, "PBEsol": 50.0, "LDA": 92.6}, "polarisation_gained_in_each_field_uC_per_cm2": {"r²SCAN+rVV10": [5.03, 5.03], "PBEsol": [4.34, 4.34], "LDA": [8.11, 8.11]}, "energy_stored_in_each_field_J_per_cm3": {"r²SCAN+rVV10": [2.5, 2.5], "PBEsol": [2.16, 2.16], "LDA": [4.01, 4.01]}}, "soft_mode_along_a_b_c_per_cm": {"r²SCAN+rVV10": [132, 73, 93], "PBEsol": [128, 106, 91], "LDA": [123, 71, 88]}, "its_share_of_the_ions'_permittivity": {"r²SCAN+rVV10": [0.12, 0.12, 0.25], "PBEsol": [0.1, 0.18, 0.22], "LDA": [0.15, 0.23, 0.31]}, "the_cell's_lowest_and_highest_optical_vibration_per_cm": {"PBEsol": [53, 848]}, "gap_eV": {"r²SCAN+rVV10": 2.32, "PBEsol": 2.01, "LDA": 1.65, "HSE06": 3.25, "dielectric-dependent hybrid": 3.21}, "dielectric-dependent_hybrid's_share_of_exact_exchange": 0.154, "space_group": {"r²SCAN+rVV10": "Pmm2, with a polar distortion", "PBEsol": "Pmm2, with a polar distortion", "LDA": "Pmm2, with a polar distortion"}, "a_b_c_A": {"r²SCAN+rVV10": [4.266, 3.833, 3.833], "PBEsol": [4.37, 3.812, 3.804], "LDA": [4.062, 3.822, 3.83]}, "angles_deg": {"r²SCAN+rVV10": [90.0, 90.0, 90.0], "PBEsol": [90.0, 90.0, 90.0], "LDA": [90.0, 90.0, 90.0]}, "volume_per_formula_unit_A3": {"r²SCAN+rVV10": 62.68, "PBEsol": 63.37, "LDA": 59.46}, "mean_polar_shift_of_Ti_along_a_b_c_A": {"r²SCAN+rVV10": [-0.388, 0.0, 0.0], "PBEsol": [-0.436, 0.0, 0.0], "LDA": [-0.294, 0.0, 0.0]}, "polarisation_of_the_ions'_shifts_by_formal_charges_uC_per_cm2": {"r²SCAN+rVV10": 68.6, "PBEsol": 76.4, "LDA": 55.6}, "mean_angle_at_the_anions_that_join_octahedra_deg": {"r²SCAN+rVV10": 161.2, "PBEsol": 159.4, "LDA": 164.1}, "what_explains_them_in_r²SCAN+rVV10": {"by_element": {"Pb": {"mean_bond_A": 2.585, "shortest_bond_A": 2.411, "coordination": 7.2, "largest_shift_A": 0.59, "mean_PBEsol_born_charge_along_a_b_c_e": [3.37, 3.49, 3.72]}, "Ca": {"mean_bond_A": 2.502, "shortest_bond_A": 2.394, "coordination": 7.8, "largest_shift_A": 0.65, "mean_PBEsol_born_charge_along_a_b_c_e": [2.79, 2.8, 2.51]}, "Ti": {"mean_bond_A": 1.899, "shortest_bond_A": 1.757, "coordination": 4.7, "largest_shift_A": 0.42, "mean_PBEsol_born_charge_along_a_b_c_e": [4.83, 6.01, 6.03]}, "O": {"largest_shift_A": 0.28, "mean_PBEsol_born_charge_along_a_b_c_e": [-2.68, -3.11, -3.15]}}, "framework's_bonds": {"ideal": 48, "lost": 8, "new": 0}, "valence_edge": {"over_the_mean_potential_at_the_oxygen_cores_eV": 122.8, "elements'_shares": {"O": 0.64, "Pb": 0.33}}, "conduction_edge": {"over_the_mean_potential_at_the_oxygen_cores_eV": 125.12, "elements'_shares": {"Ti": 0.98}}}, "changes": {"from": "perovskite CaTiO₃, stress-free", "1000 over the mean static permittivity": {"r²SCAN+rVV10": 19.9, "PBEsol": 25.2, "LDA": 8.3, "methods_agree_on_the_sign": "yes", "note": "In PBEsol this change is only an estimate, since a direction in the cell that it's compared with is too flat to resolve. With a force constant of 0.02 eV/Å² there, 1000 over that cell's permittivity is 0.2, but it could be from 0 to 0.9."}, "the permittivity between fields of ±1 MV/cm along the most polarisable axis": {"r²SCAN+rVV10": -133.2, "PBEsol": -158.0, "LDA": -56.4, "methods_agree_on_the_sign": "yes"}, "the gap, in eV": {"r²SCAN+rVV10": -0.52, "PBEsol": -0.42, "LDA": -0.77, "HSE06": -0.72, "dielectric-dependent hybrid": -0.65, "methods_agree_on_the_sign": "yes"}}, "r²SCAN+rVV10_structure": {"cell_A": [[8.531, 0.0, 0.0], [0.0, 7.667, 0.0], [0.0, 0.0, 7.666]], "fractional_positions": {"Pb": "0.9536 0.0000 0.0000; 0.9536 0.0000 0.5000; 0.9652 0.5000 0.0000; 0.9652 0.5000 0.5000; 0.4596 0.0000 0.0000; 0.4596 0.0000 0.5000", "Ca": "0.4457 0.5000 0.0000; 0.4457 0.5000 0.5000", "Ti": "0.2304 0.2515 0.2500; 0.2304 0.2515 0.7500; 0.2304 0.7485 0.2500; 0.2304 0.7485 0.7500; 0.7234 0.2558 0.2500; 0.7234 0.2558 0.7500; 0.7234 0.7442 0.2500; 0.7234 0.7442 0.7500", "O": "0.2780 0.2496 0.0000; 0.0235 0.2379 0.2500; 0.2881 0.0000 0.2500; 0.2780 0.2496 0.5000; 0.0235 0.2379 0.7500; 0.2881 0.0000 0.7500; 0.2780 0.7504 0.0000; 0.0235 0.7621 0.2500; 0.2608 0.5000 0.2500; 0.2780 0.7504 0.5000; 0.0235 0.7621 0.7500; 0.2608 0.5000 0.7500; 0.7684 0.2553 0.0000; 0.5193 0.2869 0.2500; 0.7536 0.0000 0.2500; 0.7684 0.2553 0.5000; 0.5193 0.2869 0.7500; 0.7536 0.0000 0.7500; 0.7684 0.7447 0.0000; 0.5193 0.7131 0.2500; 0.7872 0.5000 0.2500; 0.7684 0.7447 0.5000; 0.5193 0.7131 0.7500; 0.7872 0.5000 0.7500"}}, "notes_on_the_results": {"doubts": ["The functionals end in different forms of the perovskite cell, whose framework's bonds number 40 in r²SCAN+rVV10, 40 in PBEsol and 48 in the LDA.", "In r²SCAN+rVV10, PBEsol and the LDA the cell is polar, so its permittivity may be a frozen ferroelectric's, and far from that at room temperature."]}, "run_times": ["a search with the learned potential PET-MAD, 3 runs (20 to 40 atoms): 76 to 226 s each on 16 vCPUs (AMD EPYC).", "PBEsol relaxation in VASP, 3 runs (40 atoms): 495 to 873 s each on 32 vCPUs (AMD EPYC).", "PBEsol forces on displaced atoms in VASP, 3 runs (40 atoms): 1,919 to 4,221 s each on 32 vCPUs (AMD EPYC).", "r²SCAN+rVV10 relaxation in VASP, 2 runs (40 atoms): 1,028 to 1,791 s each on 32 vCPUs (AMD EPYC).", "PBEsol permittivity and Born charges by perturbation theory in VASP, 2 runs (40 atoms): 3,126 to 3,341 s each on 32 vCPUs (AMD EPYC).", "r²SCAN+rVV10 forces on displaced atoms in VASP, 4 runs (40 atoms): 1,264 to 1,979 s each on 32 vCPUs (AMD EPYC).", "r²SCAN+rVV10 relaxation under constant forces in VASP (40 atoms): 1,922 s on 32 vCPUs (AMD EPYC).", "r²SCAN+rVV10 levels on a fine mesh in VASP (40 atoms): 1,311 s on 32 vCPUs (AMD EPYC).", "PBEsol relaxation under constant forces in VASP (40 atoms): 260 s on 32 vCPUs (Intel Xeon).", "PBEsol levels on a fine mesh in VASP, 2 runs (40 atoms): 651 to 689 s each on 32 vCPUs (AMD EPYC).", "LDA relaxation in VASP, 2 runs (40 atoms): 619 to 1,157 s each on 32 vCPUs (AMD EPYC, Intel Xeon).", "LDA forces on displaced atoms in VASP, 2 runs (40 atoms): 333 to 1,856 s each on 32 vCPUs (AMD EPYC).", "LDA permittivity and Born charges by perturbation theory in VASP (40 atoms): 3,188 s on 32 vCPUs (AMD EPYC).", "LDA relaxation under constant forces in VASP (40 atoms): 455 s on 32 vCPUs (AMD EPYC).", "LDA levels on a fine mesh in VASP (40 atoms): 670 s on 32 vCPUs (AMD EPYC).", "HSE06 single point in VASP, 3 runs (20 to 40 atoms): 455 to 1,338 s each on 32 vCPUs (AMD EPYC, Intel Xeon).", "dielectric-dependent hybrid single point in VASP (40 atoms): 1,405 s on 32 vCPUs (AMD EPYC).", "PBEsol relaxation in VASP, 4 runs (20 atoms): 95 to 377 s each on 16 vCPUs (AMD EPYC, Intel Xeon).", "PBEsol forces on displaced atoms in VASP, 3 runs (20 atoms): 582 to 895 s each on 16 vCPUs (AMD EPYC).", "r²SCAN+rVV10 relaxation in VASP, 2 runs (20 atoms): 630 to 903 s each on 16 vCPUs (AMD EPYC).", "PBEsol permittivity and Born charges by perturbation theory in VASP, 2 runs (20 atoms): 872 to 1,710 s each on 16 vCPUs (AMD EPYC).", "r²SCAN+rVV10 forces on displaced atoms in VASP, 5 runs (20 atoms): 498 to 1,066 s each on 16 vCPUs (AMD EPYC, Intel Xeon).", "LDA relaxation in VASP, 2 runs (20 atoms): 141 to 854 s each on 16 vCPUs (AMD EPYC).", "LDA forces on displaced atoms in VASP, 3 runs (20 atoms): 151 to 1,448 s each on 16 vCPUs (AMD EPYC).", "PBEsol levels on a fine mesh in VASP, 2 runs (20 atoms): 107 to 129 s each on 16 vCPUs (Intel Xeon)."]}